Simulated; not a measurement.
{"formula": "Ca2NiSn3", "space_group": "Cm", "property": "Mössbauer parameters", "of": {"nucleus": "119Sn"}, "method": {"name": "r²SCAN", "program": "dft", "known_error": "In our tests its isomer shifts missed 27 measured ones by 0.12 mm/s on average, and its splittings were typically a quarter off, and too large for tin(II)."}, "notes": ["The parameters are for atoms at rest. Velocities are for the γ ray of 23.87 keV. The splitting has the sign of eQVzz, for the excited level's tabulated quadrupole moment Q of −132 mb (Stone, IAEA, INDC(NDS)-0833, 2021). A site's number counts its element's sites in the structure's order.", "The isomer shift is against CaSnO₃ or SnO₂, from the density at the nucleus by a straight line that is fitted to the measured shifts of 27 sites. How well it ranks similar crystals hasn't been tested.", "Spin–orbit coupling is left out, which can move the gradients at and beside Sn. In our tests it moved some heavy elements' by next to nothing, and Bi's in Bi₂Se₃ by over half.", "Where the asymmetry is near 1, the signs and Vzz's axis say little."], "structure": {"cell": {"a": 11.02, "b": 4.656, "c": 7.68, "beta": 131.96}, "sites": [["Ca", "2a", 0, 0, 0], ["Ca", "2a", 0.1125, 0, 0.5872], ["Ni", "2a", 0.3666, 0, 0.5254], ["Sn", "2a", 0.3784, 0, 0.1993], ["Sn", "2a", 0.6569, 0, 0.9138], ["Sn", "2a", 0.7403, 0, 0.4159]], "relaxed_in": "r²SCAN", "starting_structure": "a calculated one from the Alexandria database"}, "values": {"sites": {"Sn1": {"isomer_shift_mm_per_s": 2.14, "quadrupole_splitting_mm_per_s": 1.08, "Vzz_1e21_V_per_m2": -12.7, "asymmetry": 0.42, "Vzz_axis": "towards a neighbouring Ni"}, "Sn2": {"isomer_shift_mm_per_s": 2.1, "quadrupole_splitting_mm_per_s": 0.53, "Vzz_1e21_V_per_m2": -5.62, "asymmetry": 0.96, "Vzz_axis": "along a"}, "Sn3": {"isomer_shift_mm_per_s": 2.03, "quadrupole_splitting_mm_per_s": 2.25, "Vzz_1e21_V_per_m2": -25.9, "asymmetry": 0.53, "Vzz_axis": "along b"}}, "mean_isomer_shift_mm_per_s": 2.09}, "ground_state": {"method": "r²SCAN", "program": "dft", "energy_above_hull_meV_per_atom": 82, "magnetic_order": "none"}, "notes_on_the_results": {"notes": ["By Löwdin's projections, Sn1's valence shell holds 1.47 s and 2.87 p electrons, of which the p orbital along the axis of Vzz holds 1.08 electrons, and the two across it 0.89 each on average; Sn2's valence shell holds 1.46 s and 2.95 p electrons, of which the p orbital along the axis of Vzz holds 1.09 electrons, and the two across it 0.93 each on average; Sn3's valence shell holds 1.49 s and 3.00 p electrons, of which the p orbital along the axis of Vzz holds 1.19 electrons, and the two across it 0.90 each on average. These counts move charge from anions to cations, so they compare only between sites with like neighbours, and to about 0.03 electron. In our tests such counts followed large changes of a gradient, but not always those of about 10%. In a few test crystals an s electron was worth about +3.6 mm/s of shift, and a p electron −0.4."]}, "run_times": {"this_property": ["r²SCAN single point with electric field gradients, 2 runs (6 atoms): 21 s (1,296 k-points) and 37 s (2,688 k-points) on 16 vCPUs (AMD EPYC).", "r²SCAN single point (6 atoms, 648 k-points): 45 s on 4 vCPUs (AMD EPYC).", "Together these used 18 vCPU-minutes."]}}